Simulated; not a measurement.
{"property": "formation energy and charge levels of a defect in a 2D semiconductor or insulator", "host": "monolayer GaS (GaSe type)", "formula": "GaS", "defect": "B on a site of Ga", "symbol": "B_Ga", "series": ["Atoms on a site of Ga, in monolayer GaS, with what is put in changing", "Monolayers with B on the site of a cation, with the host changing"], "method": "Plane-wave PAW DFT in our DFT code, on a free-standing monolayer that repeats only in its plane, with no symmetry and no vibrations. r²SCAN+rVV10 made 73 rough relaxations in a cell of 48 sites at one k-point, from different sites, remade bonds, random moves and net spins, and from the lowest neutral shapes among 120 relaxations in a learned potential. The search had no starts from the learned potential PET-MAD. In 3,051 other cases its starts gave a neutral form over 0.1 eV (4% of a typical gap) below the other first starts' in 1.0%, and such a form of another defect in 2.4%. That test covered only neutral states. r²SCAN+rVV10 relaxed the lowest few at each charge in the main cell of 144 sites at Γ, and HSE06, which has no dispersion here, relaxed the lowest few of those, and each charge's shape at the next. r²SCAN+rVV10 also tried HSE06's lowest. rev-vdW-DF2 relaxed only r²SCAN+rVV10's lowest, or failing that HSE06's. Each of these three functionals has its own lattice, which is held. Forces were brought under 0.025 eV/Å. The charges from −2 to +2 were tried. The screened hybrid is a single point on HSE06's structure. It is r²SCAN with a share of exact exchange that follows the sheet's calculated screening, from 15% at short range to 100% at long range. Spin–orbit coupling is only in the values that name it, which are single points with any moment along the normal. Each listed charge's lowest state in the main cell was tested by our DFT code's search for lower electronic states. A charged cell is corrected to a lone defect by our own form of the dielectric-slab correction (after Komsa and others, Phys. Rev. X 4, 031044), with r²SCAN+rVV10's static polarisabilities and the far atoms' potentials.", "lab_check_and_known_error": "This kind missed its lab check for levels, sites and ionisation energies, and passed it for the type of doping. The levels were measured by tunnelling in Mo and W dichalcogenides on substrates, while these sheets are free, and are themselves uncertain by 0.1 to 0.35 eV. With spin–orbit shifts added, HSE06's one-electron levels missed 21 measured depths by 0.30 eV on average (14% of the gap, against a mark of 10%), mostly by being shallower, and ordered 87% of clearly different pairs rightly. Its charge transition levels missed 12 by 0.29 eV (15%), the screened hybrid's by 0.27 (14%), and both ordered only 55% rightly. HSE06 had the measured type of doping in 24 of 26 cases, and the site, shape or spin in 10 of 14, some of them measured on thicker crystals, and two hosts' ionisation energies missed by 3% on average. Before doubtful measurements were set aside those were 25 of 29, 10 of 15 and, for three hosts, 6%. No formation energy was checked against a measurement. In r²SCAN+rVV10, and mostly in Mo and W dichalcogenides, a cell about twice as large moved formation energies and levels by 0.02 eV on average (under 1% of the mean energy or gap), though a shallow carrier's can move by 0.2. In that functional VASP repeated 49 formation energies to 0.02 eV on average (0.7% of their mean size), and 99 levels to under 0.01 eV (0.3% of the gap). In 59 cases from across this kind, a search with three times the starts found an HSE06 state that was over 0.1 eV lower (4% of a typical gap) at 10 of 195 charges, by up to 0.85 eV, though at none in a Mo or W dichalcogenide.", "definitions": "A defect counts as named while its guests stay near their sites and no other atom leaves its own by most of a bond. Other defects of the same atoms, such as swaps, weren't searched in full. Charge transition levels are thermodynamic, between the lowest shapes and spins found at each charge, and include the weakly screened energy of charging a sheet in vacuum. Of the band gaps, only the screened hybrid's and G₀W₀'s have that energy too, so a level just beyond another method's edge (a negative depth) can be inside a free sheet's gap. The screened hybrid's depths can be a few tenths of an eV too large, as its gap is mostly wider than G₀W₀'s and lacks spin–orbit coupling. A substrate or a dielectric would narrow the gap, and make donors and acceptors shallower. A carrier spreads over the cell if its mean weight on the outer half of the atoms is over 60% of that on all. A charge that is only such a carrier isn't counted, and a method that doesn't hold a charge has no value for its levels. A defect that is positive at mid-gap acts as a donor, and one that is negative as an acceptor, while a neutral one may still be a deep trap. There two charges are given where a level lies within 0.1 eV, and a neutral defect's spread carrier counts as given up. The screening length is 2π times the in-plane polarisability. One-electron levels are Kohn–Sham eigenvalues above that method's valence band, aligned by the far atoms with no charge correction. They're among the ten bands on either side of the last filled one, less those that spread over the cell. Without spin or spin–orbit coupling each holds two electrons. HSE06's solid reservoirs have r²SCAN+rVV10's cells, which are scaled to its own minimum unless they hold layers, chains or molecules. In a limit that is rich in one of the host's elements, the monolayer sets the other's, and no further compound is considered. A method in which the monolayer is unstable against its elements has no such limits. Heights count from the bent sheet, and nearest atoms are in Å from the defect's middle, with z along the normal. Moments are Hirshfeld's. A small v is a vacancy.", "notes": ["In the screened hybrid the charge +2 is stable over less than 0.15 eV, which is within the method's error.", "In the screened hybrid the charge +1 is stable over less than 0.15 eV, which is within the method's error.", "In the screened hybrid the charge -2 is stable over less than 0.15 eV, which is within the method's error."], "host_values": {"lattice_constants_Å": {"HSE06": [3.598], "r²SCAN+rVV10": [3.577], "rev-vdW-DF2": [3.61]}, "bonds_in_HSE06_Å": {"Ga–S": [2.33], "Ga–Ga": [2.46]}, "band_gap_eV": {"HSE06": 3.24, "screened hybrid": 4.29, "r²SCAN+rVV10": 2.81, "rev-vdW-DF2": 2.43, "r²SCAN+rVV10 with spin–orbit coupling": 2.8, "G₀W₀ from r²SCAN, on HSE06's structure": 4.25}, "valence_band_from_the_vacuum_eV": {"HSE06": -6.78, "screened hybrid": -7.34, "r²SCAN+rVV10": -6.49, "rev-vdW-DF2": -6.45, "r²SCAN+rVV10 with spin–orbit coupling": -6.49}, "static_screening_length_in_r²SCAN+rVV10_Å": 32.8, "carriers_trapped_by_the_perfect_sheet": {"about": "In the same cells and methods, the sheet with no defect was searched for a pair of holes or of electrons that traps itself, from joined atoms and broken bonds, and in HSE06 for a single carrier, from a few distortions. A positive depth means that they are lower trapped than in the band, and a negative one that the state is metastable. No barrier to trapping was calculated, and none of this was checked against a measurement.", "states": [{"carriers": "two electrons", "structure_in_HSE06": "Of the host's atoms, these have drawn together: Ga–Ga from 4.36 to 2.71 Å. Of the host's atoms, these have drawn apart: Ga–S from 2.33 to 3.26 Å and Ga–S from 2.33 to 3.27 Å.", "transition": "(0/-2)", "below_the_conduction_band_eV": {"HSE06": -0.64, "screened hybrid": -0.13, "r²SCAN+rVV10": -0.77}}, {"carriers": "a hole", "structure_in_HSE06": "No bond is made or broken. The largest moment is 0.12 μB, on Ga.", "transition": "(+1/0)", "above_the_valence_band_eV": {"HSE06": -0.27, "screened hybrid": 0.25}}, {"carriers": "two holes", "structure_in_HSE06": "Of the host's atoms, these have drawn apart: Ga–Ga from 2.46 to 4.32 Å.", "transition": "(+2/0)", "above_the_valence_band_eV": {"HSE06": -0.43, "screened hybrid": 0.01, "r²SCAN+rVV10": -0.83}}]}, "formation_energy_eV_per_formula_unit": {"HSE06": -1.55, "r²SCAN+rVV10": -1.46, "rev-vdW-DF2": -1.28}}, "formation_energy_when_neutral_eV": {"from α-B and solid Ga (Cmce)": {"HSE06": 1.42, "r²SCAN+rVV10": 1.35, "rev-vdW-DF2": 1.2}, "on the two limits": "They are lower bounds, since a guest's own compounds with the host's elements may form first, which can raise them by several eV.", "Ga-rich, with B from α-B": {"HSE06": 1.42, "r²SCAN+rVV10": 1.35, "rev-vdW-DF2": 1.2}, "S-rich, with B from α-B": {"HSE06": -0.13, "r²SCAN+rVV10": -0.11, "rev-vdW-DF2": -0.07}}, "charge_with_the_Fermi_level_at_mid_gap": {"HSE06": "0", "screened hybrid": "0", "r²SCAN+rVV10": "0", "rev-vdW-DF2": "0"}, "charges_stable_within_the_gap": {"HSE06": [0], "screened hybrid": [2, 1, 0, -1, -2]}, "charge_transition_levels": [{"transition": "(+2/+1)", "caution": "Some of these results are doubtful; see the notes after them.", "from_the_vacuum_eV": {"HSE06": -6.83, "screened hybrid": -6.99, "r²SCAN+rVV10": -7.12, "rev-vdW-DF2": -7.18, "r²SCAN+rVV10 with spin–orbit coupling": -7.13}, "above_the_valence_band_eV": {"HSE06": -0.05, "screened hybrid": 0.34, "r²SCAN+rVV10": -0.63, "rev-vdW-DF2": -0.73, "r²SCAN+rVV10 with spin–orbit coupling": -0.64}, "below_the_conduction_band_eV": {"HSE06": 3.29, "screened hybrid": 3.95, "r²SCAN+rVV10": 3.44, "rev-vdW-DF2": 3.16, "r²SCAN+rVV10 with spin–orbit coupling": 3.44}, "notes_on_the_results": {"caution": ["In the screened hybrid the perfect sheet's own level for trapped holes is deeper than this one or within 0.2 eV of it, so in this step the defect holds them little better, if at all."]}}, {"transition": "(+1/0)", "from_the_vacuum_eV": {"HSE06": -6.83, "screened hybrid": -6.87, "r²SCAN+rVV10": -6.72, "rev-vdW-DF2": -6.7, "r²SCAN+rVV10 with spin–orbit coupling": -6.71}, "above_the_valence_band_eV": {"HSE06": -0.05, "screened hybrid": 0.46, "r²SCAN+rVV10": -0.22, "rev-vdW-DF2": -0.26, "r²SCAN+rVV10 with spin–orbit coupling": -0.22}, "below_the_conduction_band_eV": {"HSE06": 3.29, "screened hybrid": 3.83, "r²SCAN+rVV10": 3.03, "rev-vdW-DF2": 2.69, "r²SCAN+rVV10 with spin–orbit coupling": 3.03}}, {"transition": "(0/-1)", "caution": "Some of these results are doubtful; see the notes after them.", "from_the_vacuum_eV": {"HSE06": -3.17, "screened hybrid": -3.31, "r²SCAN+rVV10": -3.25, "rev-vdW-DF2": -3.33, "r²SCAN+rVV10 with spin–orbit coupling": -3.25}, "above_the_valence_band_eV": {"HSE06": 3.6, "screened hybrid": 4.02, "r²SCAN+rVV10": 3.24, "rev-vdW-DF2": 3.12, "r²SCAN+rVV10 with spin–orbit coupling": 3.24}, "below_the_conduction_band_eV": {"HSE06": -0.36, "screened hybrid": 0.27, "r²SCAN+rVV10": -0.44, "rev-vdW-DF2": -0.69, "r²SCAN+rVV10 with spin–orbit coupling": -0.44}, "notes_on_the_results": {"caution": ["At the charge -1 the carrier is lower when spread over the cell in HSE06 and r²SCAN+rVV10, where a higher state that holds it is counted."]}}, {"transition": "(-1/-2)", "caution": "Some of these results are doubtful; see the notes after them.", "from_the_vacuum_eV": {"HSE06": -3.15, "screened hybrid": -3.13, "r²SCAN+rVV10": -3.1, "rev-vdW-DF2": -3.38, "r²SCAN+rVV10 with spin–orbit coupling": -3.1}, "above_the_valence_band_eV": {"HSE06": 3.63, "screened hybrid": 4.2, "r²SCAN+rVV10": 3.4, "rev-vdW-DF2": 3.07, "r²SCAN+rVV10 with spin–orbit coupling": 3.39}, "below_the_conduction_band_eV": {"HSE06": -0.39, "screened hybrid": 0.09, "r²SCAN+rVV10": -0.59, "rev-vdW-DF2": -0.64, "r²SCAN+rVV10 with spin–orbit coupling": -0.59}, "notes_on_the_results": {"caution": ["At the charge -1 the carrier is lower when spread over the cell in HSE06 and r²SCAN+rVV10, where a higher state that holds it is counted."]}}], "agreement_of_the_methods": "HSE06, r²SCAN+rVV10 and rev-vdW-DF2 agree on the sign of the formation energy from the elements, and span 0.22 eV, or 15% of the largest. HSE06, screened hybrid, r²SCAN+rVV10 and rev-vdW-DF2 agree on its charge at mid-gap. From the vacuum, the 4 functionals' (+2/+1) levels span 0.35 eV, or 11% of HSE06's gap. From the vacuum, the 4 functionals' (+1/0) levels span 0.17 eV, or 5% of HSE06's gap. From the vacuum, the 4 functionals' (0/-1) levels span 0.16 eV, or 5% of HSE06's gap. From the vacuum, the 4 functionals' (-1/-2) levels span 0.28 eV, or 9% of HSE06's gap.", "states": [{"charge": 2, "method": "HSE06", "net_spin_μB": 0, "structure": "One B lies 0.82 Å outwards from a site of Ga, with 3 S at 1.83 Å. From it, that site's other neighbours are 1 Ga at 4.07 Å. Around a taken site of Ga, S–S has closed from 3.60 to 3.16 Å (×3). The sheet bends by 0.2 Å across the cell.", "Bader_charges_e": ["B +1.71"], "one_electron_levels_in_the_gap_eV": {"HSE06": ["2.42: empty, 43% on Ga, 37% on S, 20% on B", "2.90: empty, 49% on Ga, 49% on S", "2.99 (×3): empty, 59% on Ga, 37% on S"], "r²SCAN+rVV10 with spin–orbit coupling": ["1.83 (×2): empty", "2.34 (×2): empty", "2.53 (×4): empty", "2.57 (×2): empty"]}, "charge_correction_eV": 3.15, "nearest_atoms": ["B 0.00 0.00 1.88", "S 1.58 -0.91 2.02", "S 0.00 1.82 2.04", "S -1.58 -0.91 2.04", "Ga 0.00 0.00 -2.19", "Ga -1.73 -3.18 1.16", "Ga 1.89 3.08 1.16", "Ga -3.62 0.09 1.16", "Ga -1.89 3.08 1.16"]}, {"charge": 1, "method": "HSE06", "net_spin_μB": 1, "structure": "One B lies 0.13 Å outwards from a site of Ga, with 3 S at 1.91 Å and 1 Ga at 2.34 Å. Around a taken site of Ga, S–S has closed from 3.60 to 3.13 Å (×3) and Ga–S has closed from 4.09 to 3.48 Å (×3).", "largest_moments_μB": ["Ga 0.15", "B 0.13", "S 0.11", "S 0.11", "S 0.11", "S 0.07", "S 0.07"], "Bader_charges_e": ["B +1.16"], "one_electron_levels_in_the_gap_eV": {"HSE06": ["0.74: down, empty, 58% on S, 28% on Ga, 14% on B"], "r²SCAN+rVV10 with spin–orbit coupling": ["0.20: empty"]}, "charge_correction_eV": 0.78, "nearest_atoms": ["B 0.00 0.00 1.31", "S 0.00 1.81 1.94", "S 1.57 -0.90 1.94", "S -1.56 -0.90 1.94", "Ga 0.00 0.00 -1.03", "Ga -1.87 3.09 1.16", "Ga 1.74 -3.17 1.16", "Ga 3.61 0.08 1.16", "Ga 1.87 3.09 1.16", "Ga -1.74 -3.17 1.16", "Ga -3.61 0.08 1.16"]}, {"charge": 0, "method": "HSE06", "net_spin_μB": 0, "structure": "One B lies on a site of Ga, with 3 S at 1.98 Å and 1 Ga at 2.15 Å. Around a taken site of Ga, S–S has closed from 3.60 to 3.09 Å, S–S has closed from 3.60 to 3.10 Å (×2) and Ga–S has closed from 4.09 to 3.49 Å (×3).", "Bader_charges_e": ["B +0.93"], "one_electron_levels_in_the_gap_eV": {"HSE06": ["0.03 (×2): filled, 64% on S, 35% on Ga", "0.12: filled, 64% on S, 30% on Ga, 6% on B"], "r²SCAN+rVV10 with spin–orbit coupling": ["0.03 (×4): filled", "0.12 (×2): filled"]}, "nearest_atoms": ["B 0.00 0.00 1.19", "S -1.55 -0.89 2.03", "S 0.00 1.79 2.03", "S 1.55 -0.89 2.03", "Ga 0.00 0.00 -0.96", "Ga -1.81 3.05 1.16", "Ga -1.74 -3.09 1.16", "Ga -3.55 0.04 1.16", "Ga 1.81 3.05 1.16", "Ga 1.74 -3.10 1.17", "Ga 3.55 0.04 1.16"]}, {"charge": -1, "method": "HSE06", "net_spin_μB": 1, "structure": "One B lies 0.25 Å inwards and 0.72 Å sideways from a site of Ga, with 2 S at 1.90 Å and 1 Ga at 2.06 Å. From it, that site's other neighbours are 1 S at 3.25 Å. Around a taken site of Ga, S–S has closed from 3.60 to 3.08 Å and Ga–S has closed from 4.09 to 3.52 Å (×2).", "largest_moments_μB": ["B 0.38", "Ga 0.08", "S 0.07", "S 0.07", "Ga 0.06", "Ga 0.06"], "Bader_charges_e": ["B +0.64"], "one_electron_levels_in_the_gap_eV": {"HSE06": ["0.08: up, filled, 65% on S, 33% on Ga", "0.11: up, filled, 64% on S, 36% on Ga", "0.28: up, filled, 67% on S, 31% on Ga", "1.87: up, filled, 40% on B, 34% on S, 26% on Ga", "0.11 (×2): down, filled, 64% on S, 35% on Ga", "0.33: down, filled, 69% on S, 29% on Ga", "3.18: down, empty, 49% on Ga, 37% on S, 14% on B"], "r²SCAN+rVV10 with spin–orbit coupling": ["0.11 (×4): filled", "0.31: filled", "0.36: filled", "1.78: filled", "2.76: empty"]}, "charge_correction_eV": 0.78, "nearest_atoms": ["B 0.00 0.00 0.96", "S -1.54 -0.28 2.03", "S 1.54 -0.28 2.03", "Ga 0.00 0.56 -1.02", "S 0.00 2.89 2.44", "Ga -1.75 -2.42 1.15", "Ga 1.75 -2.42 1.15", "Ga 3.49 0.77 1.17", "Ga -3.49 0.77 1.17", "Ga 1.70 3.84 1.36", "Ga -1.70 3.84 1.36"]}, {"charge": -2, "method": "HSE06", "net_spin_μB": 0, "structure": "One B lies 0.28 Å inwards and 0.93 Å sideways from a site of Ga, with 2 S at 1.92 and 1.97 Å and 2 Ga at 2.06 and 2.16 Å. From it, that site's other neighbours are 1 S at 3.50 Å. Around a taken site of Ga, S–S has closed from 3.60 to 3.14 Å, Ga–S has closed from 4.09 to 3.50 Å and Ga–S has closed from 4.09 to 3.56 Å. Of the host's atoms, these have drawn apart: Ga–S from 2.33 to 3.17 Å.", "Bader_charges_e": ["B +0.35"], "one_electron_levels_in_the_gap_eV": {"HSE06": ["0.06: filled, 67% on S, 33% on Ga", "0.12 (×2): filled, 64% on S, 34% on Ga", "0.24: filled, 65% on S, 35% on Ga", "0.35: filled, 71% on S, 28% on Ga", "1.57: filled, 37% on S, 36% on Ga, 26% on B"], "r²SCAN+rVV10 with spin–orbit coupling": ["0.08 (×2): filled", "0.14 (×4): filled", "0.24 (×2): filled", "0.41 (×2): filled", "1.54 (×2): filled"]}, "charge_correction_eV": 3.1, "nearest_atoms": ["B 0.00 0.00 0.95", "S 1.59 -0.10 2.04", "S -1.55 0.06 2.16", "Ga 0.00 0.75 -0.97", "Ga -1.10 -1.85 0.88", "S 0.03 3.14 2.50", "Ga 1.84 -2.24 1.20", "Ga -3.45 0.96 1.20", "Ga 3.50 0.97 1.20", "S 0.08 -3.28 2.30", "Ga -1.68 4.04 1.38", "Ga 1.72 4.05 1.38", "Ga 1.80 -2.22 -1.25"]}], "run_times": ["r²SCAN+rVV10 single point in our DFT code (48 atoms): 14 s on 4 vCPUs (AMD EPYC).", "r²SCAN+rVV10 rough relaxations of the search, up to eight in turn, in our DFT code, 16 runs (48 atoms): 26 to 787 s each on 4 vCPUs (AMD EPYC 9755).", "relaxations with a learned potential, and not DFT (48 atoms): 4 s on one shared H100.", "r²SCAN+rVV10 single point in our DFT code, 7 runs (144 atoms): 38 to 196 s each on 16 vCPUs (AMD EPYC, AMD EPYC 9755, Intel Xeon 6975P-C).", "r²SCAN+rVV10 relaxation in our DFT code, 6 runs (144 atoms): 95 to 297 s each on 16 vCPUs (AMD EPYC 9755, Intel Xeon 6975P-C).", "HSE06 single point in our DFT code (144 atoms): 14 s on one H200.", "HSE06 relaxation in our DFT code, 13 runs (144 atoms): 13 to 34 s each on one H100.", "HSE06 search for a lower electronic state in our DFT code, 5 runs (144 atoms): 37 to 43 s each on one H100.", "r²SCAN+rVV10 search for a lower electronic state in our DFT code, 5 runs (144 atoms): 284 to 455 s each on 16 vCPUs (AMD EPYC 9755, Intel Xeon 6975P-C, Intel Xeon Platinum 8375C).", "screened hybrid single point in our DFT code (144 atoms): 35 s on one H200.", "screened hybrid single point with a search for a lower electronic state in our DFT code, 5 runs (144 atoms): 52 to 114 s each on one H100.", "rev-vdW-DF2 single point in our DFT code (144 atoms): 43 s on 16 vCPUs (AMD EPYC).", "rev-vdW-DF2 relaxation with a search for a lower electronic state in our DFT code, 5 runs (144 atoms): 97 to 401 s each on 16 vCPUs (AMD EPYC 9755, Intel Xeon 6975P-C).", "r²SCAN+rVV10 spin–orbit single point in our DFT code (144 atoms): 12 s on one H200.", "r²SCAN+rVV10 spin–orbit single point with a search for a lower electronic state in our DFT code, 5 runs (144 atoms): 13 to 50 s each on one H100."]}